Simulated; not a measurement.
{"material": "amorphous SiO₂/largely crystalline HfO₂ with an oxide layer of 50% Ce and 50% In", "family": "dipole layers between amorphous silica and largely crystalline hafnia", "design": {"dopant": "Ce", "codopant": "In", "share": 50}, "added_cations_1e14_per_cm2": {"Ce": 3.63, "In": 3.63}, "method": "Learned potentials made this structure. NEP89 quenched the two films, and PET-MAD relaxed them, and then, with every mass set to 25 u, melted the middle of the stack at 5000 K, held it at 3200 K for 4.5 ps, cooled it to 1400 K in 9 ps and then to 100 K, and relaxed it. r²SCAN at 500 eV (PAW, Γ point, dipole correction) then relaxed it for up to 12 steps, towards 0.12 eV/Å. Atoms tagged 0 stayed where the potentials put them, and those tagged 2 moved as one body. The undoped stacks' and crystalline oxides' values were calculated beforehand in the DFT code, with the same PAW files. A threshold shift is the vacuum step of a blank, which is the same stack with a layer of HfO₂, less this stack's.", "check_against_measurements": "This method missed its check: for six elements, differences between mean shifts were 0.32 V off, where 0.25 was allowed and predicting no change gives 0.44. That supports a large change's direction, and not its size. The other quantities are unchecked. No measured shift was compared for Ce. No measured shift was compared for In.", "limits": "There is no silicon channel, gate metal or fixed charge, and the layer was put at the interface by hand. The potentials have no explicit long-range electrostatics. PET-MAD's energies favour large dipoles more than r²SCAN's do, so it probably exaggerates differences between layers. The slab's free faces can set its gap. The melt's height is fixed by an assumed volume for each oxide, which the added thickness mostly repeats.", "note": "This is one small glass. Its step scatters from glass to glass by 0.6 to 1.2 V, depending on the layer, so only the mean of many is a prediction. A state's shares are as the DFT code divides it among the atoms, and another division would give other shares.", "zero_of_the_shifts": "The blank only adds HfO₂ to HfO₂, which should shift nothing, yet its vacuum step lies 0.26 ± 0.05 V from that of the stack with no layer, for an unknown cause. So the zero of these shifts is unsure by about that much, and those from the blank were mostly more negative than the measured ones.", "threshold_shift_of_all_cells_V": {"mean": -0.339, "standard_error": 0.061, "cells": 121, "mean_from_the_stack_with_no_layer": -0.083}, "r2SCAN": {"vacuum_step_hafnia_less_silica_eV": -1.685, "slab_gap_eV": 1.436, "highest_filled_state_shares": {"Si": 0.02, "O": 0.94, "Hf": 0.0, "In": 0.01, "Ce": 0.02}, "lowest_empty_state_shares": {"Si": 0.0, "O": 0.03, "Hf": 0.0, "In": 0.0, "Ce": 0.97}, "threshold_shift_V": -0.147, "largest_force_left_eV_per_angstrom": 0.236, "dopants": {"Ce": {"effective_coordination_number": 4.73, "oxygen_bond_angstrom": 2.22, "share_of_its_oxygens_on_Si": 0.6, "share_of_its_oxygens_on_Hf": 0.35}, "In": {"effective_coordination_number": 4.6, "oxygen_bond_angstrom": 2.1, "share_of_its_oxygens_on_Si": 0.38, "share_of_its_oxygens_on_Hf": 0.44}}, "Si_O_Si_bridges": 40, "oxygens_on_one_Si": 16, "O_O_bonds": 0}, "structure_from_the_learned_potentials": {"cell_angstrom": [10.5, 10.5, 29.0], "elements": "Si O O O O Si O Si O O O O O O O O Si O O O O Si Si O Si Si Si Si O O O O O O O O O Si O O O Si Si O O O Si O Si Si Si Si O O Si O O O O O O O Si Si O O Si Si O Si O O Hf O O O Hf O O Hf O Hf Hf Hf O O O Hf Hf Hf O O O O O O O O O O O Hf O Hf Hf O O O Hf Hf O Hf O Hf O O O O O Hf Hf O O O O O Hf O O O O Hf Hf O Hf O O O O O O O Hf Hf O In O Ce O Ce O O Ce O O O O O Ce O In O In O In O", "tags": "1111100110011010000000000111011101111111110010011001101101101011000000012121111111212112121212121221222211211111112122222122211122122111222212221111111111111111111111", "positions_angstrom": [[1.028, 9.576, 11.227], [7.402, 4.804, 14.682], [8.236, 1.036, 10.881], [4.106, 4.963, 10.502], [4.158, 0.016, 10.374], [8.188, 0.898, 6.689], [1.486, 5.811, 5.04], [3.929, 9.927, 11.915], [3.142, 7.923, 14.855], [5.612, 6.841, 7.037], [10.018, 4.666, 8.299], [8.408, 3.37, 9.722], [6.127, 9.617, 15.076], [2.063, 1.444, 7.66], [8.64, 9.049, 10.338], [3.98, 1.221, 5.711], [5.26, 0.381, 6.282], [0.76, 6.857, 7.355], [5.217, 0.581, 7.883], [10.128, 4.132, 5.793], [8.543, 2.496, 7.016], [6.962, 6.324, 7.835], [1.515, 7.2, 5.949], [6.756, 0.891, 5.877], [4.861, 9.972, 8.991], [2.52, 4.955, 10.817], [9.273, 2.179, 10.369], [7.466, 3.228, 15.053], [9.312, 0.175, 5.715], [6.013, 2.492, 15.053], [8.718, 5.572, 11.182], [2.0, 3.438, 11.059], [3.102, 7.544, 6.163], [7.786, 9.76, 12.865], [6.526, 3.957, 11.251], [2.276, 10.078, 12.161], [6.248, 9.39, 9.561], [9.924, 2.831, 13.358], [1.468, 10.276, 9.825], [10.34, 1.647, 9.241], [6.797, 5.518, 9.234], [7.05, 6.317, 15.172], [1.259, 4.335, 5.754], [4.125, 8.691, 8.298], [1.592, 5.643, 9.648], [7.865, 5.227, 6.97], [2.407, 1.551, 6.03], [0.786, 8.01, 11.153], [7.588, 9.21, 14.409], [0.943, 5.465, 8.177], [9.067, 4.085, 7.048], [7.723, 9.145, 8.998], [4.456, 8.456, 12.057], [0.387, 9.993, 7.579], [8.66, 10.129, 11.568], [8.409, 2.623, 13.86], [1.448, 0.438, 5.334], [10.022, 2.682, 11.741], [4.283, 0.511, 13.108], [7.754, 7.709, 8.268], [4.307, 3.108, 12.334], [8.077, 10.421, 8.034], [7.65, 4.679, 10.353], [5.07, 4.413, 11.74], [0.643, 8.482, 5.397], [5.111, 9.277, 5.958], [0.287, 9.986, 5.956], [4.492, 8.036, 6.841], [2.027, 2.975, 5.296], [0.948, 0.635, 8.58], [1.867, 4.512, 7.257], [5.265, 5.553, 12.824], [8.445, 9.747, 22.421], [3.298, 4.43, 18.32], [4.564, 9.74, 23.908], [5.978, 2.756, 19.999], [10.167, 0.886, 19.848], [8.761, 8.064, 18.473], [8.721, 9.931, 15.352], [2.334, 6.266, 18.39], [1.16, 8.001, 18.175], [4.873, 8.002, 19.789], [0.61, 0.986, 23.518], [2.3, 9.759, 18.242], [7.33, 0.998, 22.138], [8.766, 6.234, 20.314], [7.759, 6.452, 16.597], [5.862, 0.993, 23.532], [7.516, 6.236, 18.508], [3.202, 6.231, 22.427], [3.464, 9.706, 20.029], [1.755, 9.733, 23.946], [6.015, 9.744, 20.125], [4.564, 6.235, 23.909], [5.979, 6.279, 19.94], [1.756, 6.231, 23.946], [1.085, 0.877, 18.304], [7.009, 6.247, 23.96], [1.759, 2.732, 23.945], [0.962, 3.0, 16.982], [4.614, 4.491, 21.944], [0.612, 7.984, 23.523], [4.61, 0.988, 21.946], [0.611, 4.484, 23.522], [2.216, 2.653, 18.559], [0.742, 9.66, 20.016], [4.567, 2.743, 23.901], [8.772, 4.53, 18.366], [7.464, 2.809, 18.45], [10.224, 7.923, 19.778], [5.449, 6.542, 15.311], [4.907, 1.036, 19.792], [0.717, 2.816, 19.915], [9.959, 4.433, 19.906], [9.857, 0.998, 21.934], [3.467, 2.754, 20.325], [9.862, 7.992, 21.939], [4.614, 7.983, 21.949], [9.814, 9.747, 23.892], [5.861, 4.493, 23.534], [8.447, 6.247, 22.427], [3.454, 6.282, 20.237], [7.332, 7.995, 22.142], [7.01, 2.744, 23.954], [7.007, 9.745, 23.951], [8.701, 9.834, 20.335], [4.843, 4.481, 19.774], [8.939, 0.785, 18.213], [2.083, 0.983, 22.13], [9.816, 6.242, 23.9], [8.669, 2.665, 20.209], [8.445, 2.748, 22.423], [3.2, 9.734, 22.429], [1.705, 5.892, 16.44], [7.471, 9.743, 18.704], [0.998, 9.781, 16.305], [9.859, 4.495, 21.938], [2.088, 7.982, 22.137], [7.332, 4.5, 22.143], [2.084, 4.483, 22.132], [3.618, 1.27, 18.243], [9.818, 2.743, 23.894], [5.863, 7.991, 23.536], [3.2, 2.735, 22.424], [8.157, 2.73, 16.449], [1.507, 4.1, 15.389], [6.368, 0.965, 18.221], [10.425, 6.365, 12.258], [0.175, 4.258, 13.735], [4.623, 0.992, 15.328], [2.252, 5.815, 12.201], [10.24, 10.276, 11.938], [10.126, 0.883, 16.174], [2.943, 2.616, 14.756], [6.248, 4.464, 18.22], [3.715, 9.972, 16.612], [3.671, 7.771, 18.096], [0.126, 7.253, 14.012], [2.533, 2.139, 12.661], [0.358, 1.742, 14.134], [1.231, 7.839, 15.614], [6.204, 8.181, 18.109], [4.813, 8.224, 16.24], [0.744, 5.978, 19.614], [3.907, 6.915, 13.275], [7.657, 7.568, 14.268]]}, "structure_after_r2SCAN": {"cell_angstrom": [10.5, 10.5, 29.0], "elements": "Si O O O O Si O Si O O O O O O O O Si O O O O Si Si O Si Si Si Si O O O O O O O O O Si O O O Si Si O O O Si O Si Si Si Si O O Si O O O O O O O Si Si O O Si Si O Si O O Hf O O O Hf O O Hf O Hf Hf Hf O O O Hf Hf Hf O O O O O O O O O O O Hf O Hf Hf O O O Hf Hf O Hf O Hf O O O O O Hf Hf O O O O O Hf O O O O Hf Hf O Hf O O O O O O O Hf Hf O In O Ce O Ce O O Ce O O O O O Ce O In O In O In O", "tags": "1111100110011010000000000111011101111111110010011001101101101011000000012121111111212112121212121221222211211111112122222122211122122111222212221111111111111111111111", "positions_angstrom": [[1.052, 9.526, 11.158], [7.488, 4.943, 14.256], [8.283, 1.088, 10.741], [4.084, 4.879, 10.448], [4.156, -0.033, 10.395], [8.188, 0.898, 6.689], [1.486, 5.811, 5.04], [3.995, 9.788, 11.913], [3.113, 8.016, 14.609], [5.612, 6.841, 7.037], [10.018, 4.666, 8.299], [8.263, 3.377, 9.472], [6.173, 9.777, 14.942], [2.063, 1.444, 7.66], [8.66, 9.068, 10.304], [3.98, 1.221, 5.711], [5.26, 0.381, 6.282], [0.76, 6.857, 7.355], [5.217, 0.581, 7.883], [10.128, 4.132, 5.793], [8.543, 2.496, 7.016], [6.962, 6.324, 7.835], [1.515, 7.2, 5.949], [6.756, 0.891, 5.877], [4.861, 9.972, 8.991], [2.508, 4.91, 10.803], [9.214, 2.259, 10.133], [7.511, 3.373, 14.659], [9.312, 0.175, 5.715], [6.043, 2.705, 14.704], [8.66, 5.574, 10.992], [1.981, 3.405, 11.061], [3.102, 7.544, 6.163], [7.769, 9.978, 12.73], [6.549, 3.918, 11.197], [2.325, 9.807, 12.139], [6.252, 9.395, 9.558], [9.953, 3.002, 13.008], [1.516, 10.42, 9.879], [10.308, 1.68, 9.084], [6.664, 5.528, 9.199], [7.069, 6.425, 14.798], [1.259, 4.335, 5.754], [4.125, 8.691, 8.298], [1.567, 5.614, 9.659], [7.865, 5.227, 6.97], [2.407, 1.551, 6.03], [0.758, 8.004, 10.862], [7.586, 9.344, 14.22], [0.943, 5.465, 8.177], [9.067, 4.085, 7.048], [7.718, 9.147, 8.981], [4.632, 8.359, 12.003], [0.387, 9.993, 7.579], [8.71, 10.211, 11.46], [8.472, 2.661, 13.546], [1.448, 0.438, 5.334], [9.965, 2.926, 11.407], [4.27, 0.392, 13.098], [7.754, 7.709, 8.268], [4.383, 2.84, 12.073], [8.077, 10.421, 8.034], [7.577, 4.66, 10.225], [5.05, 4.25, 11.645], [0.643, 8.482, 5.397], [5.111, 9.277, 5.958], [0.287, 9.986, 5.956], [4.492, 8.036, 6.841], [2.027, 2.975, 5.296], [0.948, 0.635, 8.58], [1.867, 4.512, 7.257], [5.12, 5.284, 12.843], [8.437, 9.884, 21.917], [3.299, 4.608, 17.838], [4.556, 9.877, 23.404], [5.998, 2.889, 19.546], [10.242, 1.037, 19.379], [8.736, 8.2, 17.981], [8.736, 9.996, 15.192], [2.304, 6.376, 17.94], [1.045, 8.06, 17.615], [4.876, 8.161, 19.322], [0.602, 1.123, 23.014], [2.195, 9.757, 17.793], [7.322, 1.135, 21.634], [8.751, 6.384, 19.823], [7.848, 6.54, 16.179], [5.854, 1.13, 23.028], [7.498, 6.367, 18.067], [3.194, 6.368, 21.923], [3.485, 9.94, 19.504], [1.747, 9.87, 23.442], [6.041, 9.91, 19.599], [4.556, 6.372, 23.405], [5.951, 6.422, 19.479], [1.749, 6.368, 23.442], [1.252, 1.027, 17.9], [7.002, 6.384, 23.456], [1.752, 2.869, 23.441], [0.912, 3.121, 16.501], [4.606, 4.628, 21.44], [0.605, 8.121, 23.019], [4.603, 1.125, 21.442], [0.604, 4.62, 23.018], [2.263, 2.82, 18.015], [0.757, 9.739, 19.491], [4.56, 2.88, 23.397], [8.762, 4.666, 17.926], [7.481, 2.973, 18.014], [10.163, 8.035, 19.296], [5.472, 6.638, 15.014], [4.916, 1.2, 19.243], [0.744, 2.979, 19.401], [9.988, 4.557, 19.426], [9.849, 1.135, 21.43], [3.458, 2.838, 19.808], [9.854, 8.129, 21.435], [4.607, 8.12, 21.445], [9.807, 9.884, 23.388], [5.853, 4.63, 23.03], [8.44, 6.384, 21.923], [3.439, 6.402, 19.768], [7.325, 8.132, 21.637], [7.002, 2.881, 23.45], [6.999, 9.881, 23.447], [8.728, 9.968, 19.822], [4.835, 4.618, 19.289], [9.04, 0.936, 17.755], [2.076, 1.12, 21.626], [9.808, 6.378, 23.396], [8.701, 2.79, 19.734], [8.438, 2.884, 21.919], [3.192, 9.871, 21.925], [1.681, 5.981, 16.004], [7.504, 9.887, 18.181], [1.056, 9.976, 15.874], [9.851, 4.632, 21.434], [2.08, 8.119, 21.633], [7.324, 4.637, 21.639], [2.076, 4.62, 21.628], [3.914, 1.822, 17.532], [9.81, 2.88, 23.39], [5.855, 8.127, 23.032], [3.192, 2.872, 21.92], [8.204, 2.886, 16.055], [1.612, 4.221, 14.924], [6.425, 1.117, 17.685], [10.362, 6.403, 12.008], [0.058, 4.445, 13.488], [4.705, 1.226, 15.309], [2.239, 5.792, 12.17], [10.289, 10.273, 11.881], [10.166, 1.079, 15.765], [2.994, 2.648, 14.518], [6.239, 4.602, 17.758], [3.757, 10.118, 16.426], [3.599, 7.902, 17.698], [-0.004, 7.47, 13.686], [2.61, 1.911, 12.434], [0.458, 1.923, 13.706], [1.156, 7.967, 15.246], [6.193, 8.292, 17.655], [4.806, 8.371, 15.872], [0.734, 6.129, 19.182], [3.933, 6.836, 13.166], [7.602, 7.723, 13.931]]}, "run_times": ["melt and quench of 2 cells with the learned potential PET-MAD, 64 runs (166 atoms): 2,064 to 6,425 s each on 4 vCPUs (AMD EPYC, Intel Xeon).", "r²SCAN relaxation, 127 runs (166 atoms): 439 to 4,465 s each on 16 vCPUs (AMD EPYC, Intel Xeon).", "HSE06 single point, 4 runs (166 atoms): 802 to 1,595 s each on 16 vCPUs (AMD EPYC, Intel Xeon).", "r²SCAN relaxation, with no result as it passed its time limit: 21,604 s on 16 vCPUs (AMD EPYC)."]}